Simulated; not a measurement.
{"series": "Bi adatoms on faces of Pt", "what_changes": "the face", "about": "These values are gathered from the members' own records, and the series may have further members that aren't given here. A pair of members is compared in the methods that have both. The methods disagree on it if two put it in opposite orders, each by more than any stated margin, and it's otherwise too close to tell if one is within that margin. Signs are counted likewise. A percentage is null where the mean size is within the margin. Agreement between methods doesn't show that they're right.", "quantities": [{"quantity": "barrier for hopping, in the easiest direction, in eV", "methods_and_checks": ["Plane-wave PAW in the DFT code. Sites and paths were searched on a learned potential that was corrected to each member's first method, and were converged in every semilocal one, while any hybrid's values are single points. A barrier for hopping is the highest saddle on the lowest route that was found from the adatom's lowest site to a copy of it, less that site's energy. On flat faces, mostly of metals, r²SCAN+rVV10's barriers have a median error of 26% against 87 measurements, which misses our mark of 20%."], "members": [{"member": "Pt(100)", "r²SCAN+rVV10": 1.067, "PBEsol": 1.07, "RPBE": 0.945}, {"member": "Pt(111)", "note": "Its own record lists a doubt.", "r²SCAN+rVV10": 0.235, "PBEsol": 0.216, "RPBE": 0.205}], "agreement": {"margin": 0.02, "all methods": {"on_each_member's_sign": {"agree": 2, "disagree": 0}, "on_each_pair's_order": {"agree": 1, "disagree": 0}}, "PBEsol against r²SCAN+rVV10": {"on_each_member's_sign": {"agree": 2, "disagree": 0}, "on_each_pair's_order": {"agree": 1, "disagree": 0}, "mean_difference": -0.008, "mean_absolute_difference_as_percent_of_the_mean_size": 1.7, "mean_absolute_difference_in_changes_between_members_as_percent_of_their_mean_size": 2.6}, "RPBE against r²SCAN+rVV10": {"on_each_member's_sign": {"agree": 2, "disagree": 0}, "on_each_pair's_order": {"agree": 1, "disagree": 0}, "mean_difference": -0.076, "mean_absolute_difference_as_percent_of_the_mean_size": 11.7, "mean_absolute_difference_in_changes_between_members_as_percent_of_their_mean_size": 11.1}}}, {"quantity": "adsorption energy, in eV", "methods_and_checks": ["Plane-wave PAW in the DFT code. Sites and paths were searched on a learned potential that was corrected to each member's first method, and were converged in every semilocal one, while any hybrid's values are single points. An adsorption energy is from the clean slab and the free atom, and is negative where the atom binds. Against 26 measured adsorption energies of metal atoms, nearly all on metals, r²SCAN+rVV10's median error is 26% (0.53 eV; always guessing the measured median gives 15%), and it binds too strongly in 21. That misses our mark of 10%."], "members": [{"member": "Pt(100)", "r²SCAN+rVV10": -5.525, "PBEsol": -5.738, "RPBE": -4.616}, {"member": "Pt(111)", "note": "Its own record lists a doubt.", "r²SCAN+rVV10": -4.617, "PBEsol": -4.79, "RPBE": -3.848}], "agreement": {"margin": 0.02, "all methods": {"on_each_member's_sign": {"agree": 2, "disagree": 0}, "on_each_pair's_order": {"agree": 1, "disagree": 0}}, "PBEsol against r²SCAN+rVV10": {"on_each_member's_sign": {"agree": 2, "disagree": 0}, "on_each_pair's_order": {"agree": 1, "disagree": 0}, "mean_difference": -0.193, "mean_absolute_difference_as_percent_of_the_mean_size": 3.8, "mean_absolute_difference_in_changes_between_members_as_percent_of_their_mean_size": 4.4}, "RPBE against r²SCAN+rVV10": {"on_each_member's_sign": {"agree": 2, "disagree": 0}, "on_each_pair's_order": {"agree": 1, "disagree": 0}, "mean_difference": 0.839, "mean_absolute_difference_as_percent_of_the_mean_size": 16.5, "mean_absolute_difference_in_changes_between_members_as_percent_of_their_mean_size": 15.4}}}]}